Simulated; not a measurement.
{"formula": "Na5VO5", "space_group": "Pbcm", "property": "surface energy and band edges", "of": {"face": "(1 1 1)", "termination": "half a plane of Na4O2, with 2 Na at 0.57 Å beneath it as cut"}, "method": {"name": "r²SCAN on a slab, with HSE06 for the band edges that are marked so", "program": "dft", "known_error": "In our tests on ten faces, ionisation energies were on average 0.4 eV off in HSE06 and 0.8 in r²SCAN, and up to 1.1 and 1.7 too low (MgO), and seven faces' affinities 0.3 and 0.4 eV off on average, and up to 0.9 and 1.2; the surface energy is untested."}, "notes": ["The band edges are the crystal's own, and leave out the face's states in the gap.", "The cut leaves half of one plane on each side, and a face that ends in a whole plane can have very different values.", "The cut breaks 22.2 Na–O (2.25 to 2.49 Å) bonds per nm², for the two new faces together.", "The slab is bare and stoichiometric. A learned potential (PET-OMat) chose its cut and starting positions, from which r²SCAN relaxed it, with its middle held. A reconstruction may have been missed.", "The remaining notes are on the crystal's structure and ground state.", "In our tests on thirteen oxides of pentavalent V, the gap in r²SCAN was from 13% narrower than the measured one to 30% wider, and more often wider."], "caution": "Some of these results are doubtful; see the notes after them.", "structure": {"cell": {"a": 5.742, "b": 15.951, "c": 6.564}, "sites": [["Na", "4c", 0.0209, 0.25, 0], ["Na", "4d", 0.1754, 0.0839, 0.25], ["Na", "4d", 0.5061, 0.2307, 0.25], ["Na", "8e", 0.2805, 0.5814, 0.0145], ["V", "4d", 0.2877, 0.4071, 0.25], ["O", "4d", -0.0089, 0.9461, 0.25], ["O", "4d", 0.1404, 0.6726, 0.25], ["O", "4d", 0.4812, 0.4887, 0.25], ["O", "8e", 0.3448, 0.1532, 0.5391]], "relaxed_in": "r²SCAN", "starting_structure": "a calculated one from the Materials Project", "slab": {"atoms": 220, "thickness_A": 20.9, "surface_cell": {"a": 8.72, "b": 16.95, "gamma": 77.1}}}, "values": {"surface_energy_J_per_m2": 0.54, "ionisation_energy_eV": 3.54, "electron_affinity_eV": 1.07, "ionisation_energy_hse06_eV": 4.22, "electron_affinity_hse06_eV": 0.55, "gap_at_face_eV": 1.93, "filled_surface_states_above_valence_top_eV": 0.43, "empty_surface_states_below_conduction_bottom_eV": 0.11, "tensile_surface_stress_averaged_over_directions_N_per_m": -0.2, "outer_atoms_move_out_from_slab_middle_A": {"O": -0.1, "Na": -0.09}}, "ground_state": {"method": "r²SCAN", "program": "dft", "energy_above_hull_meV_per_atom": 0, "magnetic_order": "none"}, "notes_on_the_results": {"notes": ["Relaxing moves Na atoms by up to 1.3 Å, so the values are of a face that has rearranged, and may no longer end as it was cut.", "The lowest of the face's empty states lies only 1.18 eV under the vacuum level, and so may reach well outside the face.", "Another cut of this face gives 0.56 J/m².", "The remaining notes are on the crystal's structure and ground state.", "Learned potentials relaxed some other structures of this formula and put them higher, and DFT didn't calculate them, so one may still be lower."]}, "run_times": {"this_property": ["The learned potential PET-OMat, first guess at the structure, which DFT may not use (44 atoms): 16 s on 4 vCPUs (AMD EPYC).", "The learned potential PET-OMat, screening and relaxations of candidate slabs, 4 runs: from 2.9 min (at most 128 atoms, 1 face) to 18 min (at most 200 atoms, 9 faces) on 16 vCPUs, summing to 30 min.", "r²SCAN relaxation in a fixed cell, 8 runs (cell with vacuum): from 27 s (44 atoms, 9 k-points, 5 steps) to 2.5 min (220 atoms, 2 k-points, 6 steps) on 16 vCPUs, summing to 9.2 min.", "r²SCAN single point, 13 runs: from 19 s (44 atoms, 16 k-points, cell with vacuum) to 7.0 min (220 atoms, 6 k-points, cell with vacuum) on 16 vCPUs (Intel Xeon), summing to 21 min.", "r²SCAN single point, 2 runs (cell with vacuum): 31 s (44 atoms, 6 k-points) and 49 s (88 atoms, 2 k-points) on 4 vCPUs (Intel Xeon).", "r²SCAN single point with band energies, 4 runs (cell with vacuum): from 80 s (132 atoms, 8 k-points, bands at 14 k-points) to 12 min (220 atoms, 6 k-points, bands at 17 k-points) on 16 vCPUs, summing to 24 min.", "r²SCAN single point with band energies (44 atoms, 18 k-points, bands at 1 k-point): 31 s on 4 vCPUs (Intel Xeon).", "HSE06 single point with band energies (44 atoms, 18 k-points, bands at 4 k-points): 49 s on 32 vCPUs (Intel Xeon).", "HSE06 single point, 4 runs (cell with vacuum): from 68 s (44 atoms, 6 k-points) to 4.8 min (132 atoms, 2 k-points) on 16 vCPUs (Intel Xeon), summing to 12 min.", "Together these used 26 vCPU-hours.", "These runs were for 4 cuts of its faces together."]}}